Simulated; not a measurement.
{"formula": "Sr3Ga3NbSi2O14", "space_group": "P321", "property": "band gap under pressure", "method": {"name": "r²SCAN, from cells of slightly less and more volume with the shape and atoms relaxed, at 0 K", "program": "dft", "known_error": "In our tests of r²SCAN on nine mostly stiff crystals without moments, the gap's dE/d ln V was on average 1.0 eV from the measured one and its dE/dP 7 meV per GPa, though a soft crystal's error per GPa can be many times that."}, "notes": ["The remaining notes are on the crystal's structure and ground state.", "In a wide-gap oxide of Ti, V, Nb, Ta, Mo or W, the gap in r²SCAN is typically 0 to 15% below the measured edge of absorption, by our tests."], "caution": "The crystal's structure or ground state is in some doubt; see the notes after the results.", "structure": {"cell": {"a": 8.3, "c": 5.081}, "sites": [["Sr", "3e", 0.4281, 0, 0], ["Ga", "3f", 0.746, 0, 0.5], ["Nb", "1a", 0, 0, 0], ["Si", "2d", "1/3", "2/3", 0.464], ["O", "2d", "1/3", "2/3", 0.7782], ["O", "6g", 0.0941, 0.2217, 0.7682], ["O", "6g", 0.1668, 0.6927, 0.3305]], "relaxed_in": "r²SCAN", "starting_structure": "a calculated one from the Materials Project"}, "values": {"gap_slope_with_pressure_meV_per_GPa": 25.9, "gap_slope_with_log_volume_eV": -2.67, "least_direct_gap_slope_with_log_volume_eV": -2.15, "hydrostatic_bulk_modulus_GPa": 103}, "ground_state": {"method": "r²SCAN", "program": "dft", "energy_above_hull_meV_per_atom": 0, "band_gap_eV": 4.23, "magnetic_order": "none"}, "notes_on_the_results": {"notes": ["With 2% less and more volume (steps of 0.02 in ln V), and the shape and atoms relaxed, the pressure changes by +2.15 and −1.97 GPa, which is a bulk modulus of 103 GPa. Each 1% of volume changes a by 0.39% and c by 0.22%.", "The r²SCAN gap changes by +52 meV when squeezed and by −55 meV when stretched, so dE/d ln V is −2.67 eV and dE/dP is 25.9 meV per GPa.", "The least direct gap changes by +40 meV when squeezed and by −46 meV when stretched, so its dE/d ln V is −2.15 eV and its dE/dP is 20.8 meV per GPa.", "The remaining notes are on the crystal's structure and ground state.", "Learned potentials relaxed some other structures of this formula and put them higher, and DFT didn't calculate them, so one may still be lower."]}, "run_times": {"this_property": ["r²SCAN relaxation in a fixed cell, 5 runs (23 atoms, 180 k-points): from 12 s (1 step) to 42 s (5 steps) on 16 vCPUs (AMD EPYC), summing to 2.2 min.", "r²SCAN single point with band energies, 3 runs (23 atoms, 36 k-points, bands at 17 k-points): 19 to 24 s each on 4 vCPUs (AMD EPYC), summing to 65 s.", "Together these used 40 vCPU-minutes."]}}